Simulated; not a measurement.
{"formula": "Ca[B(OH)4]2", "space_group": "P-1", "property": "band gap under pressure", "method": {"name": "r²SCAN+rVV10, from cells of slightly less and more volume with the shape and atoms relaxed, at 0 K", "program": "dft", "known_error": "In our tests of r²SCAN on nine mostly stiff crystals without moments, the gap's dE/d ln V was on average 1.0 eV from the measured one and its dE/dP 7 meV per GPa, though a soft crystal's error per GPa can be many times that."}, "notes": ["Its molecules, chains or layers are only weakly bound to one another, so the modulus, and any slope per GPa, is rough.", "The remaining notes are on the crystal's structure and ground state.", "The gap in r²SCAN+rVV10 is typically 20 to 30% too narrow, by our tests."], "structure": {"cell": {"a": 5.625, "b": 7.656, "c": 7.851, "alpha": 64.62, "beta": 72.63, "gamma": 71.31}, "sites": [["Ca", "2i", 0.1526, 0.2331, 0.322], ["H", "2i", 0.0693, 0.7305, 0.9599], ["H", "2i", 0.1256, 0.7969, 0.2889], ["H", "2i", 0.1393, 0.3599, 0.7108], ["H", "2i", 0.3317, 0.4645, 0.45], ["H", "2i", 0.3733, 0.7915, 0.5758], ["H", "2i", 0.4111, 0.8466, 0.059], ["H", "2i", 0.4545, 0.3955, 0.0363], ["H", "2i", 0.4467, 0.0465, 0.7936], ["B", "2i", 0.1756, 0.9677, 0.7345], ["B", "2i", 0.4076, 0.4261, 0.7868], ["O", "2i", 0.0137, 0.139, 0.1183], ["O", "2i", 0.0608, 0.1815, 0.6642], ["O", "2i", 0.1947, 0.4788, 0.6891], ["O", "2i", 0.233, 0.9092, 0.5638], ["O", "2i", 0.3085, 0.4504, 0.9733], ["O", "2i", 0.4123, 0.9241, 0.8016], ["O", "2i", 0.4167, 0.4347, 0.3338], ["O", "2i", 0.4473, 0.7778, 0.1892]], "relaxed_in": "r²SCAN+rVV10", "starting_structure": "a calculated one from the Materials Project"}, "values": {"gap_slope_with_pressure_meV_per_GPa": 116, "gap_slope_with_log_volume_eV": -5.69, "least_direct_gap_slope_with_log_volume_eV": -5.51, "hydrostatic_bulk_modulus_GPa": 49.0}, "ground_state": {"method": "r²SCAN+rVV10", "program": "dft", "energy_above_hull_meV_per_atom": 19, "band_gap_eV": 6.36, "magnetic_order": "none"}, "notes_on_the_results": {"notes": ["With 2% less and more volume (steps of 0.02 in ln V), and the shape and atoms relaxed, the pressure changes by +1.05 and −0.91 GPa, which is a bulk modulus of 49.0 GPa. Each 1% of volume changes a by 0.23%, b by 0.29% and c by 0.52%, and the angles too.", "The r²SCAN+rVV10 gap changes by +115 meV when squeezed and by −113 meV when stretched, so dE/d ln V is −5.69 eV and dE/dP is 116.0 meV per GPa.", "The least direct gap changes by +111 meV when squeezed and by −109 meV when stretched, so its dE/d ln V is −5.51 eV and its dE/dP is 112.5 meV per GPa.", "The remaining notes are on the crystal's structure and ground state.", "Another structure of this formula, one from the Materials Project in space group P-1 too but with its atoms arranged differently, lies 15 meV per atom below the crystal."]}, "run_times": {"this_property": ["r²SCAN+rVV10 relaxation in a fixed cell, 11 runs (38 atoms, 160 k-points): from 22 s (2 steps) to 47 s (6 steps) on 16 vCPUs (AMD EPYC), summing to 6.5 min.", "r²SCAN+rVV10 single point with band energies, 3 runs (38 atoms, 36 k-points, bands at 83 k-points): 11 to 15 s each on 16 vCPUs (AMD EPYC), summing to 39 s.", "Together these used 1.9 vCPU-hours."]}}